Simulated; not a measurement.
{"formula": "InAl2N3", "space_group": "Cmc2_1", "property": "Pockels effect", "method": {"name": "r²SCAN perturbation theory for χ⁽²⁾, the Raman tensors, the Born charges and the vibrations at Γ, in a clamped cell at 0 K and at low optical frequency", "program": "The DFT code, with our own scripts for combining those by Veithen, Gonze and Ghosez's formula", "known_error": "In our tests on ten bulk crystals with gaps over 1.5 eV in r²SCAN, a main entry was typically 16% from the measured one and 0.6 to 1.3 times it, but three or four times off against films of AlN and GaN, and other entries were rougher."}, "notes": ["r is in Voigt's notation, with x, y and z along a, b and c. Symmetry gives the entries that aren't listed, and all change sign in the inverted crystal.", "Each largest value is over all polarisations of the light and directions of the field. The field's sense, which isn't given, is the one that makes r positive, and its parts' signs follow that.", "A field E changes the refractive index n by −n³rE/2.", "The remaining notes are on the crystal's structure and ground state.", "The gap in r²SCAN is typically 20 to 30% too narrow, by our tests."], "structure": {"cell": {"a": 9.76, "b": 5.612, "c": 5.199}, "sites": [["In", "4a", 0, 0.178, 0], ["Al", "8b", 0.1717, 0.3368, 0.4945], ["N", "4a", 0, 0.2014, 0.5799], ["N", "8b", 0.185, 0.3514, 0.13]], "relaxed_in": "r²SCAN", "starting_structure": "a calculated one from the Materials Project"}, "values": {"largest_r_pm_per_V": 2.13, "largest_n3r_pm_per_V": 25.2, "largest_n3r_over_the_permittivity_along_the_field_pm_per_V": 2.28, "of_the_largest_r": {"light_polarised": "along c", "field": "along c", "electrons_part_pm_per_V": 0.2, "ions_part_pm_per_V": 1.93, "clamped_permittivity_along_the_field": 11.0, "vibrations_that_give_most": [{"frequency_cm-1": 495, "part_pm_per_V": 1.02, "kinetic_energy": "83% on N and 15% on Al"}, {"frequency_cm-1": 200, "part_pm_per_V": 0.5, "kinetic_energy": "44% on In, 38% on Al and 19% on N"}, {"frequency_cm-1": 659, "part_pm_per_V": 0.31, "kinetic_energy": "74% on N and 26% on Al"}]}, "r_pm_per_V": {"r33": -2.13, "r13": 0.91, "r51": 0.59, "r23": 0.47, "r42": 0.09}, "electrons_parts_pm_per_V": {"r33": -0.2, "r13": 0.12, "r51": 0.11, "r23": -0.34, "r42": -0.32}, "ions_parts_pm_per_V": {"r33": -1.93, "r13": 0.8, "r51": 0.48, "r23": 0.8, "r42": 0.42}, "refractive_indices_for_light_polarised": {"along a": 2.23, "along b": 2.236, "along c": 2.277}}, "ground_state": {"method": "r²SCAN", "program": "dft", "energy_above_hull_meV_per_atom": 8, "magnetic_order": "none"}, "notes_on_the_results": {"notes": ["The electrons' response keeps r²SCAN's own gap, which is about 2.7 eV on its k-mesh, though a mesh can miss the band edges. The cell is clamped, as above its acoustic resonances, so the part that a piezoelectric strain adds is left out.", "The product n³r is largest for about the same light and field as r.", "The ratio of n³r to the clamped permittivity along the field is largest for about the same light and field as r."]}, "run_times": {"this_property": ["r²SCAN DFPT Raman tensors and χ⁽²⁾ with their ground state (12 atoms, 80 k-points, 150-point k-mesh for the density and further k-points of its own for the field's response): 90 s on 16 vCPUs (AMD EPYC).", "r²SCAN DFPT Γ-point phonons, permittivity and Born charges with their ground state (12 atoms, 120 k-points, further k-points of its own for the field's response): 53 s on 4 vCPUs (AMD EPYC 9R45).", "Together these used 28 vCPU-minutes."]}}